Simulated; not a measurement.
{"formula": "Y2Cu2O2SeS", "space_group": "P4mm", "property": "infrared spectrum", "method": {"name": "r²SCAN, from the harmonic vibrations at Γ and the Born charges", "program": "dft", "known_error": "In our tests of r²SCAN on 200 measured infrared and Raman lines of 41 crystals, half of the frequencies were within 1.6% and nine in ten within 7%, soft ones worst, but no intensity was compared with a measurement."}, "notes": ["By symmetry, the optical modes are 2B1, seen in Raman spectra alone; and 5A1 + 7E, seen in both Raman and infrared spectra.", "Only a few kinds of bond are examined in naming a mode's motion, so it may also stretch others.", "The lines are at their harmonic, transverse frequencies. Stability away from Γ wasn't calculated. Intensities are areas, averaged over directions and for a mole of the formula as it's written. A relative one has the largest as 100, and is null where symmetry forbids the line. Brackets give the direction of the field that is absorbed. Only the main shares of the kinetic energy are given.", "The remaining notes are on the crystal's structure and ground state.", "r²SCAN puts Cu's and Ag's filled d levels too high, so such a compound's gap is typically 0.6 to 1.1 eV too narrow, and can close."], "structure": {"cell": {"a": 3.842, "c": 8.544}, "sites": [["Y", "1a", 0, 0, 0], ["Y", "1b", 0.5, 0.5, 0.2635], ["Cu", "2c", 0.5, 0, 0.6544], ["O", "2c", 0.5, 0, 0.1316], ["Se", "1a", 0, 0, 0.46], ["S", "1b", 0.5, 0.5, 0.8146]], "relaxed_in": "r²SCAN", "starting_structure": "a calculated one from the Open Quantum Materials Database"}, "values": {"infrared_active_lines": 12, "strongest_line_cm-1": 381, "its_intensity_km_per_mol": 2634, "total_intensity_km_per_mol": 5244, "highest_polar_longitudinal_frequency_cm-1": 590, "lines": [{"frequency_cm-1": 55, "symmetry": "E (⊥ c)", "relative_intensity": 1, "raman_active": true, "kinetic_energy": "Cu 52%, Y 40%"}, {"frequency_cm-1": 84, "symmetry": "E (⊥ c)", "relative_intensity": 0, "raman_active": true, "kinetic_energy": "Cu 74%"}, {"frequency_cm-1": 89, "symmetry": "B1", "relative_intensity": null, "raman_active": true, "kinetic_energy": "Cu 100%"}, {"frequency_cm-1": 105, "symmetry": "E (⊥ c)", "relative_intensity": 18, "raman_active": true, "kinetic_energy": "Se 61%, Cu 23%"}, {"frequency_cm-1": 107, "symmetry": "A1 (∥ c)", "relative_intensity": 1, "raman_active": true, "kinetic_energy": "Cu 46%, Y 44%"}, {"frequency_cm-1": 158, "symmetry": "E (⊥ c)", "relative_intensity": 0, "raman_active": true, "kinetic_energy": "Y 98%"}, {"frequency_cm-1": 161, "symmetry": "A1 (∥ c)", "relative_intensity": 8, "raman_active": true, "kinetic_energy": "Se 66%, Cu 24%"}, {"frequency_cm-1": 209, "symmetry": "E (⊥ c)", "relative_intensity": 10, "raman_active": true, "kinetic_energy": "S 71%, Cu 22%", "motion": "stretches Cu–S"}, {"frequency_cm-1": 238, "symmetry": "A1 (∥ c)", "relative_intensity": 3, "raman_active": true, "kinetic_energy": "Y 58%, S 37%"}, {"frequency_cm-1": 266, "symmetry": "A1 (∥ c)", "relative_intensity": 4, "raman_active": true, "kinetic_energy": "S 48%, Y 43%"}, {"frequency_cm-1": 361, "symmetry": "B1", "relative_intensity": null, "raman_active": true, "kinetic_energy": "O 100%", "motion": "stretches Y–O"}, {"frequency_cm-1": 381, "symmetry": "E (⊥ c)", "relative_intensity": 100, "raman_active": true, "kinetic_energy": "O 87%", "motion": "stretches Y–O"}, {"frequency_cm-1": 496, "symmetry": "A1 (∥ c)", "relative_intensity": 53, "raman_active": true, "kinetic_energy": "O 87%", "motion": "stretches Y–O"}, {"frequency_cm-1": 540, "symmetry": "E (⊥ c)", "relative_intensity": 0, "raman_active": true, "kinetic_energy": "O 99%", "motion": "stretches Y–O"}]}, "ground_state": {"method": "r²SCAN", "program": "dft", "energy_above_hull_meV_per_atom": 42, "magnetic_order": "none"}, "notes_on_the_results": {"notes": ["The Born charges, as means over directions and each element's atoms, are 4.38 for Y, 0.78 for Cu, −3.01 for O, −2.17 for Se and −2.12 for S."]}, "run_times": {"this_property": ["r²SCAN DFPT Γ-point phonons, permittivity and Born charges with their ground state (8 atoms, 128 k-points, further k-points of its own for the field's response): 32 s on 16 vCPUs (AMD EPYC)."]}}